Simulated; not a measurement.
{"formula": "KNbO3", "space_group": "Pm-3m", "property": "the elastic constants, and the bulk, shear and Young's moduli", "method": {"name": "small strains, starting from the crystal as relaxed in revPBE+D3", "program": "our DFT code", "run_in": "revPBE+D3", "as_run": ["Our DFT code strained the relaxed crystal, in revPBE+D3."], "in_general": "The cell is strained slightly along each independent direction, its atoms are relaxed, and the elastic constants are read from the stresses, in the ground state's own method and magnetic order. The moduli are Hill's means for a dense polycrystal at 0 K. They say how a perfect crystal gives at first, and nothing of when it yields or breaks. Our DFT code, VASP or ABINIT gives the forces and stresses, and our own scripts fit the constants to them. Outside our DFT code they also relax the atoms, and they correct VASP's stress for its cutoff."}, "notes": ["Our DFT code strained the relaxed crystal, in revPBE+D3."], "structure": {"cell": {"a": 4.006}, "sites": [["K", "1a", 0, 0, 0], ["Nb", "1b", 0.5, 0.5, 0.5], ["O", "3c", 0, 0.5, 0.5]], "relaxed_in": "revPBE+D3", "starting_structure": "a calculated one from the Materials Project"}, "values": {"bulk_modulus_in_GPa": 178, "shear_modulus_in_GPa": 117, "Young's_modulus_in_GPa": 289}, "notes_on_the_results": {"notes": ["Elastic constants in GPa (atoms relaxed under strains of about 1%): C₁₁ = 396, C₁₂ = 69.6, C₄₄ = 93.9.", "A polycrystal, by Hill's mean: bulk modulus 178 GPa, shear modulus 117 GPa, Young's modulus 289 GPa, Poisson's ratio 0.23."]}, "run_times": {"this_calculation": ["Our DFT code, revPBE+D3 relaxation in a fixed cell for the elastic constants, 2 runs (5 atoms, 7×7×7 k-mesh, 1 step): 2 s each on 4 vCPUs (Intel Xeon)."]}}